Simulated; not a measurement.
{"formula": "Zr2Ni2Sn", "space_group": "P4/mbm", "property": "surface energy and work function", "of": {"face": "(1 0 0)", "termination": "Zr, with Ni at 0.32 Å beneath it as cut"}, "method": {"name": "r²SCAN on a slab", "program": "dft", "known_error": "In our r²SCAN tests, work functions were 0.2 eV too low on average and up to 0.7 (37 faces of 16 crystals), and five elements' mean surface energies within 21% of measurement; compounds' are untested."}, "notes": ["The slab has no spin, so any moment that Ni would take up at the face is left out.", "The surface stress is rough: in our test on one face of a metal, it went from 0.8 to 1.9 N/m with the mesh and the thickness.", "The cut breaks 16.6 Zr–Ni (2.67 Å), 16.6 Zr–Sn (3.13 Å) and 8.3 Ni–Sn (2.80 Å) bonds per nm², for the two new faces together.", "The slab is bare and stoichiometric. A learned potential (PET-OMat) chose its cut and starting positions, from which r²SCAN relaxed it. A reconstruction may have been missed, and no other thickness was tried.", "The values leave out spin–orbit coupling.", "The remaining notes are on the crystal's structure and ground state.", "A real form can lie above another if it is made at high pressure or temperature. DFT can also misrank two forms, as r²SCAN puts rutile above anatase, and hcp Co above bcc."], "structure": {"cell": {"a": 7.076, "c": 3.411}, "sites": [["Zr", "4g", 0.1693, 0.6693, 0], ["Ni", "4h", 0.3752, 0.8752, 0.5], ["Sn", "2b", 0, 0, 0.5]], "relaxed_in": "r²SCAN", "starting_structure": "a measured one from the Crystallography Open Database", "slab": {"atoms": 20, "thickness_A": 14.2, "surface_cell": {"a": 3.41, "b": 7.08, "gamma": 90.0}}}, "values": {"surface_energy_J_per_m2": 1.97, "work_function_eV": 3.68, "tensile_surface_stress_averaged_over_directions_N_per_m": 0.8, "outer_atoms_move_out_from_slab_middle_A": {"Zr": -0.21}}, "ground_state": {"method": "r²SCAN", "program": "dft", "energy_above_hull_meV_per_atom": 46, "magnetic_order": "none"}, "notes_on_the_results": {"notes": ["The remaining notes are on the crystal's structure and ground state.", "Another structure of this formula, one from the Materials Project in space group P4_2/mnm, lies 9 meV per atom below the crystal."]}, "run_times": {"this_property": ["The learned potential PET-OMat, first guess at the structure, which DFT may not use (10 atoms): 9 s on 4 vCPUs (Intel Xeon).", "The learned potential PET-OMat, screening and relaxations of candidate slabs, 3 runs (at most 112 atoms): from 33 s (1 face) to 4.8 min (10 faces) on 16 vCPUs (AMD EPYC), summing to 6.4 min.", "r²SCAN relaxation in a fixed cell, 5 runs (cell with vacuum): from 61 s (50 atoms, 24 k-points, 6 steps) to 1.9 min (60 atoms, 22 k-points, 5 steps) on 16 vCPUs, summing to 6.7 min.", "r²SCAN single point, 9 runs: from 14 s (10 atoms, 1,296 k-points) to 5.3 min (60 atoms, 48 k-points, cell with vacuum) on 16 vCPUs, summing to 13 min.", "Together these used 6.9 vCPU-hours.", "These runs were for 5 cuts of its faces together."]}}